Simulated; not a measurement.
{"property": "hyperfine couplings of a paramagnetic defect, as ESR and ENDOR would see them", "host": "α-Al₂O₃", "formula": "Al2O3", "defect": "Ru on a site of Al", "symbol": "Ru_Al", "charge": -2, "spin_S": "1/2", "method": "Every coupling is calculated by DFT, and not measured, in the plane-wave PAW program VASP 6.6.1 (a patched build), with the tensors as in Szász, Hornos, Marsman and Gali (Phys. Rev. B 88, 075202). Each is under its method's name: the screened hybrid HSE06; DD-PBE0, an unscreened hybrid with a share of 1/ε∞ = 0.322 of exact exchange (with ε∞ from r²SCAN in our DFT code); the meta-GGA r²SCAN; or the GGA PBEsol. With less exact exchange a trapped carrier tends to spread further. The cell has 190 sites, on r²SCAN's lattice from our DFT code, with the Γ point alone, a cutoff of 400 eV and the PAW files Al_GW, O and Ru_sv_GW. The starting structure and the spin came from an earlier search over sites, shapes and spins, in r²SCAN and HSE06 in our DFT code. HSE06 relaxed it at that spin, aiming at forces under 0.05 eV/Å. Each method was then made self-consistent at that one structure and spin, from HSE06's orbitals. The contact term includes VASP's perturbative term for the core's polarisation at O and Ru, which VASP finds with a GGA's potential in every method. It leaves out the frozen core's polarisation at Al. The calculation is scalar-relativistic, with no spin–orbit coupling, and so has no g shift and no orbital term. It has no vibrations either. Nuclear spins, moments and abundances are from EasySpin's table, after Stone (IAEA INDC(NDS)-0658 and 0650).", "lab_check": "For transition-metal guests' own nuclei, the method missed its check against 28 measured couplings: HSE06's median error in a coupling's size was 39%, with 8 within 30%. DD-PBE0's was 39%, r²SCAN's 51% and PBEsol's 48%. Even the 16 d³ and d⁵ ions of V to Fe, which have little orbital moment, were all too small in size in HSE06, by 30 to 57%. The 5 d⁷ and d⁸ ions of Co, Ni and Cu, whose orbital term is left out, were all too large, by 15 to 216%. For nuclei other than transition-metal guests' own, the method passed its check against 73 measured couplings of 45 centres: HSE06's median error in a coupling's size was 7%, with 65 within 30%. DD-PBE0's was 7%, r²SCAN's 10% and PBEsol's 19%. HSE06's median error in 16 measured quadrupole couplings' sizes was 8%, and 58 of 71 centres had the point group of their source's model. Signs weren't checked, and many of the measured values were read from abstracts or from others' tables. Another 8 measured centres have no finished calculation.", "known_error": "In tests in HSE06 on a few centres, the largest coupling of the atom with the most spin changed by up to 7% in a cell twice as large (5 centres, in SiC, AlN, Si₃N₄ and HfO₂), by up to 3% with a higher cutoff and finer grids (9 centres), and by under 1% when relaxed further (10). In the first two of those tests, weaker couplings changed by up to 11% and 6%. All of those were at the Γ point. For five more centres in smaller cells of InGaZnO₄, In₂O₃ and ZnO, three of them at a mean-value point, the higher cutoff and finer grids changed none by over 4%. In narrower gaps the spin reaches further, and the errors are larger: for Se⁺ in Si, in PBEsol, 512 sites on a mesh changed the nearest Si's coupling by about 20%, and a weaker one by over a factor of two. Each PAW file was tested on a few small radicals or free ions, against all-electron X2C in PySCF in the same functional, with the coupling's operator by our own code. Each isotope below has VASP's error in a for the worst test with s-like spin, and for the worst with pure p or d spin, whose a comes from polarisation alone, where there was such a test. Those errors are percentages of the all-electron HSE06 value, and a positive one lies on the side away from zero. With p or d spin, much of r²SCAN's and PBEsol's difference from HSE06 in a is this error in the core's treatment, so b and the atoms' spins compare the functionals more fairly. The field gradients weren't tested in that way. Quadrupole couplings of B, Zn, Ga, Ge and In may be somewhat off. Searching 47 defects again, with three times the random moves, found a state that was over 0.1 eV lower at 5 of their 154 stable charges (3%), all in oxides.", "definitions": "Couplings are for H = S·A·I, with the state's whole spin S, and include the sign of the isotope's magnetic moment. The isotropic part a is the contact term. The axial part b is half of the dipolar principal value of largest size, so an axial tensor has a + 2b along its axis and a − b across it. At g = 2, 28.0 MHz splits a line by 1 mT. Vzz is the electric field gradient's principal value of largest size, and η is |Vxx − Vyy|/|Vzz|. In the methods other than HSE06, b and Vzz are from the principal values whose axes lie nearest to HSE06's. An atom's spin is the net spin, in electrons, of all the space that is nearer to it than to any other atom, so a vacancy's is shared among its neighbours. The parts by angular momentum are those within its PAW sphere, which misses much of a diffuse orbital and can take in some of a neighbour's. Places are in Å from the defect's middle. They and the axes are in the Cartesian frame of the primitive cell below. A small v is a vacancy.", "notes": ["In the search this charge was never the lowest, at any Fermi level in the gap, so it would be seen only out of equilibrium, as after light or irradiation.", "Spin lies in the d shell of Ru. Except in high-spin d⁵ and octahedral d³, the missing orbital term can change its couplings by up to a factor of three, or even their sign.", "The quadrupole coupling of Al may be somewhat too small, through its PAW file.", "The quadrupole coupling of Ru may be somewhat off, through its PAW file."], "structure_in_HSE06": {"in_words": "One Ru lies on a 6-fold site of Al, with 6 O at 2.10 to 2.30 Å and 3 Al at 2.55 to 2.71 Å.", "atoms_as_element_x_y_z_spin": ["Ru 0.00 0.00 0.00 0.81", "O -0.83 1.66 0.98 0.00", "O 1.85 -0.15 0.97 0.01", "O -1.59 -0.03 -1.42 0.00", "O 0.81 -1.36 -1.43 0.01", "O -1.13 -1.66 0.98 0.06", "O 0.77 1.47 -1.59 0.09", "Al 0.01 0.01 -2.55 0.00"]}, "spin_on_all_atoms_by_element": {"HSE06": {"Al": 0.0, "O": 0.18, "Ru": 0.81}, "DD-PBE0": {"Al": 0.0, "O": 0.18, "Ru": 0.82}, "r²SCAN": {"Al": 0.01, "O": 0.19, "Ru": 0.8}, "PBEsol": {"Al": 0.03, "O": 0.24, "Ru": 0.73}}, "isotopes": {"¹⁰¹Ru": {"I": "5/2", "γ/2π_MHz/T": -2.195, "Q_barn": 0.46, "natural_abundance_percent": 17.06, "tests_on_radicals": {"with pure d spin": {"all_electron_a_in_HSE06_MHz": 149, "VASP's_error_percent": {"HSE06": 1, "r²SCAN": 4, "PBEsol": 0}}}}, "¹⁷O": {"I": "5/2", "γ/2π_MHz/T": -5.774, "Q_barn": -0.0256, "natural_abundance_percent": 0.038, "tests_on_radicals": {"with s-like spin": {"all_electron_a_in_HSE06_MHz": -275, "VASP's_error_percent": {"HSE06": 3, "r²SCAN": 15, "PBEsol": 6}}, "with pure p spin": {"all_electron_a_in_HSE06_MHz": -58.8, "VASP's_error_percent": {"HSE06": 5, "r²SCAN": 69, "PBEsol": 19}}, "VASP's_error_in_b_in_HSE06_percent": 2}}, "²⁷Al": {"I": "5/2", "γ/2π_MHz/T": 11.103, "Q_barn": 0.1466, "natural_abundance_percent": 100.0, "tests_on_radicals": {"with s-like spin": {"all_electron_a_in_HSE06_MHz": 640, "VASP's_error_percent": {"HSE06": -1, "r²SCAN": -5, "PBEsol": 0}}, "with pure p spin": {"all_electron_a_in_HSE06_MHz": -118, "VASP's_error_percent": {"HSE06": 4, "r²SCAN": 11, "PBEsol": -4}}, "VASP's_error_in_b_in_HSE06_percent": 0}}}, "about_the_shells": "No symmetry was imposed on the runs. The approximate point group has those of the crystal's operations that keep the nearby atoms within 0.07 Å (0.2 Å in a flexible network, if its bonds match), and the main spins and their couplings within 15%, in HSE06 or on a mesh if one was run. Spins and tensors are averaged over it, since the supercell and its k-point often have less symmetry than the defect. Where they split like nuclei by more than that, the group found is too low. A shell is the nuclei of one element that lie about as far from the defect's middle and whose principal values match within about 5% of the largest, by symmetry or by chance. Its values are their mean, and its place, neighbours and axis are those of one of them. Only the defect's own atoms, those with the most spin and the most strongly coupled are given, and none that lies nearly as close to the defect's image in the next cell. The values are for one frozen structure, whose spin can be gathered on fewer atoms than ESR finds. A real centre that hops or tunnels between like distortions shows their average, and one on another of the host's sites may differ.", "approximate_point_group": "C1", "shells": [{"nucleus": "¹⁰¹Ru", "count": 1, "role": "the defect's own and the one with the most spin in HSE06", "place_Å": "0.00 0.00 0.00", "neighbours": "6 O at 2.10 to 2.30 Å", "spin_on_each_atom": {"HSE06": 0.811, "DD-PBE0": 0.82, "r²SCAN": 0.8, "PBEsol": 0.726}, "spin_in_its_sphere_in_HSE06": {"s": 0.005, "p": 0.001, "d": 0.784}, "isotropic_a_MHz": {"HSE06": 56.7, "DD-PBE0": 67.9, "r²SCAN": 72.1, "PBEsol": 12.1}, "core's_part_of_a_in_HSE06_MHz": 21.2, "axial_b_MHz": {"HSE06": -36.1, "DD-PBE0": -36.0, "r²SCAN": -33.8, "PBEsol": -34.0}, "principal_values_in_HSE06_MHz": [94.4, 91.3, -15.6], "axis_of_b_in_HSE06": "0.45 0.68 -0.58", "quadrupole_coupling_eQVzz/h_MHz": {"HSE06": -156, "DD-PBE0": -153, "r²SCAN": -152, "PBEsol": -147}, "η_in_HSE06": 0.06}, {"nucleus": "¹⁷O", "count": 1, "place_Å": "0.77 1.47 -1.59", "from_the_nearest_atom_with_the_most_spin_Å": 2.3, "neighbours": "3 Al at 1.75 to 1.90 Å and 1 Ru at 2.30 Å", "spin_on_each_atom": {"HSE06": 0.089, "DD-PBE0": 0.087, "r²SCAN": 0.094, "PBEsol": 0.101}, "spin_in_its_sphere_in_HSE06": {"s": 0.011, "p": 0.059}, "isotropic_a_MHz": {"HSE06": -96.8, "DD-PBE0": -95.1, "r²SCAN": -108, "PBEsol": -115}, "core's_part_of_a_in_HSE06_MHz": 9.4, "axial_b_MHz": {"HSE06": -13.3, "DD-PBE0": -13.1, "r²SCAN": -13.8, "PBEsol": -14.0}, "principal_values_in_HSE06_MHz": [-123, -83.6, -83.5], "axis_of_b_in_HSE06": "-0.22 -0.59 0.78", "quadrupole_coupling_eQVzz/h_MHz": {"HSE06": 2.51, "DD-PBE0": 2.57, "r²SCAN": 2.37, "PBEsol": 2.08}, "η_in_HSE06": 0.54}, {"nucleus": "¹⁷O", "count": 1, "place_Å": "-1.13 -1.66 0.98", "from_the_nearest_atom_with_the_most_spin_Å": 2.23, "neighbours": "3 Al at 1.75 to 1.86 Å and 1 Ru at 2.23 Å", "spin_on_each_atom": {"HSE06": 0.064, "DD-PBE0": 0.062, "r²SCAN": 0.068, "PBEsol": 0.072}, "spin_in_its_sphere_in_HSE06": {"s": 0.008, "p": 0.04}, "isotropic_a_MHz": {"HSE06": -75.3, "DD-PBE0": -74.5, "r²SCAN": -82.5, "PBEsol": -87.3}, "core's_part_of_a_in_HSE06_MHz": 6.16, "axial_b_MHz": {"HSE06": -9.34, "DD-PBE0": -9.18, "r²SCAN": -9.86, "PBEsol": -9.99}, "principal_values_in_HSE06_MHz": [-94.0, -66.0, -65.9], "axis_of_b_in_HSE06": "0.55 0.78 -0.28", "quadrupole_coupling_eQVzz/h_MHz": {"HSE06": 2.43, "DD-PBE0": 2.48, "r²SCAN": 2.34, "PBEsol": 2.08}, "η_in_HSE06": 0.64}, {"nucleus": "¹⁷O", "count": 2, "place_Å": "0.81 -1.36 -1.43", "from_the_nearest_atom_with_the_most_spin_Å": 2.14, "neighbours": "3 Al at 1.79 to 1.95 Å and 1 Ru at 2.14 Å", "spin_on_each_atom": {"HSE06": 0.005, "DD-PBE0": 0.005, "r²SCAN": 0.004, "PBEsol": 0.006}, "spin_in_its_sphere_in_HSE06": {"s": 0.001, "p": 0.002}, "isotropic_a_MHz": {"HSE06": -8.0, "DD-PBE0": -8.09, "r²SCAN": -6.87, "PBEsol": -3.7}, "core's_part_of_a_in_HSE06_MHz": 0.31, "axial_b_MHz": {"HSE06": -1.55, "DD-PBE0": -1.56, "r²SCAN": -1.31, "PBEsol": -1.56}, "principal_values_in_HSE06_MHz": [-11.1, -6.53, -6.36], "axis_of_b_in_HSE06": "-0.48 0.38 0.79", "quadrupole_coupling_eQVzz/h_MHz": {"HSE06": 2.33, "DD-PBE0": 2.34, "r²SCAN": 2.19, "PBEsol": 2.22}, "η_in_HSE06": 0.48}, {"nucleus": "¹⁷O", "count": 1, "place_Å": "1.70 2.67 -3.56", "from_the_nearest_atom_with_the_most_spin_Å": 4.77, "neighbours": "4 Al at 1.84 to 2.02 Å", "spin_on_each_atom": {"HSE06": 0.005, "DD-PBE0": 0.004, "r²SCAN": 0.005, "PBEsol": 0.007}, "spin_in_its_sphere_in_HSE06": {"s": 0.001, "p": 0.003}, "isotropic_a_MHz": {"HSE06": -5.74, "DD-PBE0": -5.12, "r²SCAN": -7.89, "PBEsol": -14.0}, "core's_part_of_a_in_HSE06_MHz": 0.38, "axial_b_MHz": {"HSE06": -0.7, "DD-PBE0": -0.67, "r²SCAN": -0.78, "PBEsol": -0.83}, "principal_values_in_HSE06_MHz": [-7.14, -5.06, -5.03], "axis_of_b_in_HSE06": "-0.38 -0.43 0.82", "quadrupole_coupling_eQVzz/h_MHz": {"HSE06": 3.47, "DD-PBE0": 3.49, "r²SCAN": 3.38, "PBEsol": 3.25}, "η_in_HSE06": 0.36}, {"nucleus": "¹⁷O", "count": 1, "place_Å": "1.85 -0.15 0.97", "from_the_nearest_atom_with_the_most_spin_Å": 2.1, "neighbours": "3 Al at 1.77 to 1.90 Å and 1 Ru at 2.10 Å", "spin_on_each_atom": {"HSE06": 0.005, "DD-PBE0": 0.005, "r²SCAN": 0.004, "PBEsol": 0.007}, "isotropic_a_MHz": {"HSE06": -4.31, "DD-PBE0": -4.47, "r²SCAN": -3.36, "PBEsol": -0.8}, "core's_part_of_a_in_HSE06_MHz": 0.06, "axial_b_MHz": {"HSE06": -1.22, "DD-PBE0": -1.23, "r²SCAN": -1.01, "PBEsol": -1.22}, "principal_values_in_HSE06_MHz": [-6.76, -3.31, -2.87], "axis_of_b_in_HSE06": "0.93 0.14 0.34", "quadrupole_coupling_eQVzz/h_MHz": {"HSE06": 2.27, "DD-PBE0": 2.27, "r²SCAN": 2.18, "PBEsol": 2.22}, "η_in_HSE06": 0.36}, {"nucleus": "²⁷Al", "count": 1, "place_Å": "2.42 1.38 -2.18", "from_the_nearest_atom_with_the_most_spin_Å": 3.53, "neighbours": "6 O at 1.75 to 2.02 Å", "spin_on_each_atom": {"HSE06": 0.002, "DD-PBE0": 0.001, "r²SCAN": 0.002, "PBEsol": 0.003}, "spin_in_its_sphere_in_HSE06": {"p": 0.001}, "isotropic_a_MHz": {"HSE06": 4.56, "DD-PBE0": 3.58, "r²SCAN": 6.75, "PBEsol": 15.4}, "axial_b_MHz": {"HSE06": 0.66, "DD-PBE0": 0.64, "r²SCAN": 0.69, "PBEsol": 0.73}, "principal_values_in_HSE06_MHz": [5.89, 4.32, 3.48], "axis_of_b_in_HSE06": "0.96 -0.18 -0.20", "quadrupole_coupling_eQVzz/h_MHz": {"HSE06": -8.84, "DD-PBE0": -8.91, "r²SCAN": -8.55, "PBEsol": -8.47}, "η_in_HSE06": 0.34}, {"nucleus": "¹⁷O", "count": 1, "place_Å": "-3.23 -2.71 0.89", "from_the_nearest_atom_with_the_most_spin_Å": 4.31, "neighbours": "4 Al at 1.79 to 2.09 Å", "spin_on_each_atom": {"HSE06": 0.003, "DD-PBE0": 0.003, "r²SCAN": 0.003, "PBEsol": 0.005}, "spin_in_its_sphere_in_HSE06": {"s": 0.001, "p": 0.001}, "isotropic_a_MHz": {"HSE06": -4.99, "DD-PBE0": -4.4, "r²SCAN": -6.79, "PBEsol": -12.7}, "core's_part_of_a_in_HSE06_MHz": 0.17, "axial_b_MHz": {"HSE06": -0.42, "DD-PBE0": -0.4, "r²SCAN": -0.46, "PBEsol": -0.49}, "principal_values_in_HSE06_MHz": [-5.83, -4.63, -4.51], "axis_of_b_in_HSE06": "0.92 0.35 0.17", "quadrupole_coupling_eQVzz/h_MHz": {"HSE06": -2.27, "DD-PBE0": -2.28, "r²SCAN": -2.18, "PBEsol": -2.11}, "η_in_HSE06": 0.88}], "agreement_between_methods": {"about": "Each is against HSE06. The overlap is 1 − Σ|s − s′|/Σ(|s| + |s′|) over all atoms, and is 1 where their spins are the same. The counts and the mean are over the shells above that have a principal value of 5 MHz or more in HSE06, and the mean is of the changes' sizes, in the principal value whose axis lies nearest to that of HSE06's largest.", "DD-PBE0": {"overlap_of_the_atoms'_spins": 0.99, "shells_with_the_same_sign_of_a": "8 of 8", "same_strongest_shell": true, "mean_change_in_the_largest_principal_value_percent": 7}, "r²SCAN": {"overlap_of_the_atoms'_spins": 0.98, "shells_with_the_same_sign_of_a": "8 of 8", "same_strongest_shell": true, "mean_change_in_the_largest_principal_value_percent": 21}, "PBEsol": {"overlap_of_the_atoms'_spins": 0.91, "shells_with_the_same_sign_of_a": "8 of 8", "same_strongest_shell": true, "mean_change_in_the_largest_principal_value_percent": 76}}, "host_crystal": {"space_group": "R-3c", "primitive_cell_Å": ["-4.7596 0.0000 0.0000", "2.3798 -4.1219 0.0000", "-2.3798 1.3740 4.3321"], "supercell_matrix": [[-2, -3, -1], [0, 2, -1], [3, 0, -1]], "nearest_image_Å": 12.7}, "run_times": ["a rough start in PBEsol or PBEsol+U, an HSE06 relaxation, and the couplings in HSE06 and then in the three other methods, in VASP (190 atoms): 5,966 s on 16 vCPUs (AMD EPYC)."]}